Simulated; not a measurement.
{"step": "SiH3OCH3* → SiH2OCH3* + H*", "face": "HfSi(210)", "about": "Part of a network of reactions for the thermal atomic layer deposition of HfSi on itself. The slab was cut from the crystal at rev-vdW-DF2's lattice (a = 6.878, b = 3.778, c = 5.234 Å), and is 6.0 Å thick, with its lowest 42% of atoms held and Si outermost. In rev-vdW-DF2 it had the lowest surface energy of 39 endings of 9 low-index faces that aren't polar, each in its smallest cell, at chemical potentials midway between those of the film's equilibria with its two neighbouring solids. In rev-vdW-DF2's tests of this slab with Cl, CO and an adatom, a finer k-mesh than the energies' moved an energy of adsorption by up to 0.004 eV (0.2%), a wider cell (where the site was the same) by 0.009 eV (0.5%), and more held layers by 0.07 eV (4.1%), where the percentages are of those energies' mean size.", "method": "Plane-wave PAW DFT in our DFT code. rev-vdW-DF2 made the structures and vibrations, from starts that learned potentials proposed, and r²SCAN+rVV10, optB88-vdW and RPBE are single points on those structures. optB88-vdW is close kin to rev-vdW-DF2, so their agreement shows little, and RPBE has no dispersion, so it binds large fragments too weakly. A star marks what is adsorbed. Each fragment is alone in its cell on a clean face, where a film that grows is crowded and rough. Energies are electronic, with no zero-point energy unless they say so. The slab is Hf24Si24, with its lowest 20 atoms held, in a cell of 1.07 nm² by 22.5 Å, with a dipole correction. Its k-mesh is 2×2 shifted for structures and 3×3 for energies, which are extrapolated from a Gaussian smearing of 0.2 eV. Each energy had a search for lower electronic states. rev-vdW-DF2's also tested for a magnet, and the other methods have spin only where it found one. Wavenumbers are with the slab held still, so by the reduced mass the stretch of a bond to one of its atoms is too low, by up to about half where that atom is much the lighter. Reactants and products are each at their lowest found, and apart, from runs that aren't among those timed here. For a metal complex that any cycle doses, a whole silane, H2, O2, O3 and N2O, that is only among the forms in which it lands from the gas. Free molecules and solids were relaxed in rev-vdW-DF2 too, in cells and meshes of their own, and each method has one cutoff for them and the slab. Atoms count as bonded within 1.22 times the sum of their covalent radii plus 0.1 Å, and hollows of different stacking aren't told apart.", "search": "The learned potential PET-MAD began 18 scans and 40 guesses with the bonds half made, and refined the lowest, which it also tried at 24 other places. Another learned potential climbed from 32 copies of the lowest tops. DFT tried 4 of the lowest paths, and a lower one may exist. Moves between sites and conformers are taken to be faster than the step. One calculator jumped between all these structures, which is the likely cause of any warning on its trajectory's energy.", "known_errors": ["Against 15 barriers of small molecules on Ru, Rh, Ir and NiAl, derived from measurements (three are those of functionals that match molecular beams, one of them RPBE), the mean absolute error was 0.41 eV (46% of the mean size) in rev-vdW-DF2, 0.50 (55%) in r²SCAN+rVV10, 0.35 (39%) in optB88-vdW and 0.16 (18%) in RPBE. On average rev-vdW-DF2 put the 7 from the gas 0.56 eV (77%) too low, the 5 splittings on the surface 0.29 eV (31%) too low and the 3 recombinations 0.28 eV (22%) too high. In rev-vdW-DF2, 29 differences between them of over 0.2 eV (0.87 on average) were 58% off, and 86% had the right sign. So rev-vdW-DF2 missed our pass mark (0.2 eV and 25%, with differences under 50% off and 85% right in sign). RPBE met it. Trends between faces are barely tested. No measured case had a halogen, a precursor or a large ligand, or was on Mo or a silicide.", "A random 162 steps were searched again on PET-MAD alone, about three times as hard and from another seed. In rev-vdW-DF2 its top was over 0.1 eV lower (about 14% of a typical barrier) in 24, and that much higher in 11. Only 10 of the lower ones were converged saddles that lead to the products, and those were at most 0.5 eV lower.", "As a test of the program alone, VASP made r²SCAN+rVV10 single points on the same structures for 1099 steps of smaller fragments without spin. Its barriers differed from our DFT code's by a mean 0.004 eV (0.6% of their mean size), and by at most 0.03."], "outcome": "The top is a saddle that was converged on DFT's forces, with a negative curvature along its mode. DFT relaxations from its two sides gave the structures before and after it. Those could stop at 0.05 eV/Å, so either may be a shelf and no true minimum.", "top_above_the_reactants_eV": {"rev-vdW-DF2": 0.15, "r²SCAN+rVV10": 0.19, "optB88-vdW": 0.16, "RPBE": 0.16, "range": "0.04 eV, 24% of their mean size (0.04 eV without RPBE)"}, "top_above_the_free_molecule_eV": {"rev-vdW-DF2": -1.53, "r²SCAN+rVV10": -1.6, "optB88-vdW": -1.48, "RPBE": -0.58, "range": "1.02 eV, 79% of their mean size (0.12 eV without RPBE)", "signs": "agree"}, "reaction_energy_eV": {"rev-vdW-DF2": -0.08, "r²SCAN+rVV10": -0.09, "optB88-vdW": -0.02, "RPBE": 0.04, "range": "0.13 eV, of values near zero (0.07 eV without RPBE)", "signs": "differ, but only by RPBE's"}, "rates": {"about": "By transition-state theory, at kT/h over the highest in free energy of the top and the two sides, with no tunnelling, diffusion or count of equivalent paths. Where two fragments meet, a constant is per site, and is to be multiplied by both coverages. The adsorbate's atoms vibrate harmonically on a rigid slab, with imaginary modes and those under 50 cm⁻¹ raised to that, which understates the entropy of what is loosely bound.", "°C": [200, 300, 400], "forward": {"rev-vdW-DF2_zero_point_change_to_the_top_eV": -0.09, "rev-vdW-DF2_prefactor_over_the_top_at_300_°C_per_s": "1.3e+13", "log10_rate_constant_per_s": {"rev-vdW-DF2": [12.4, 12.6, 12.7], "r²SCAN+rVV10": [12.0, 12.2, 12.4], "optB88-vdW": [12.3, 12.5, 12.6], "RPBE": [12.3, 12.5, 12.6], "range": [0.4, 0.4, 0.3], "range_without_RPBE": [0.4, 0.4, 0.3]}}, "backward": {"rev-vdW-DF2_zero_point_change_to_the_top_eV": -0.05, "rev-vdW-DF2_prefactor_over_the_top_at_300_°C_per_s": "4.8e+13", "log10_rate_constant_per_s": {"rev-vdW-DF2": [11.8, 12.2, 12.4], "r²SCAN+rVV10": [11.1, 11.6, 12.0], "optB88-vdW": [12.1, 12.5, 12.7], "RPBE": [12.9, 13.1, 13.1], "range": [1.8, 1.5, 1.1], "range_without_RPBE": [1.0, 0.9, 0.7]}}, "from_the_gas": {"about": "Of an ideal gas that is trapped at every collision, and then either leaves or takes this step, on 15 sites a nm².", "collisions_per_site_and_s_at_10_Pa": [10000.0, 9300.0, 8600.0], "log10_chance_per_collision": {"rev-vdW-DF2": [0.0, 0.0, 0.0], "r²SCAN+rVV10": [0.0, 0.0, 0.0], "optB88-vdW": [0.0, 0.0, 0.0], "RPBE": [0.0, 0.0, -0.2], "range": [0.0, 0.0, 0.2], "range_without_RPBE": [0.0, 0.0, 0.0]}}}, "in_rev-vdW-DF2": {"apart": {"SiH3OCH3*": "O to 1 Hf; Si to 2 Hf; H to 1 Hf", "SiH2OCH3*": "O to 1 Hf; Si to 2 Hf and 1 Si; H to 1 Hf", "H*": "H to 2 Hf"}, "along_the_path": {"before": {"eV_against_the_top_on_the_structures_mesh": -0.14, "parting_Si6–H8_Å": 1.65, "bonded": "O to 1 Hf; Si to 2 Hf; H to 1 Hf"}, "top": {"eV_against_the_top_on_the_structures_mesh": 0.0, "parting_Si6–H8_Å": 2.07, "bonded": "O to 1 Hf; Si to 2 Hf; H to 1 Hf"}, "after": {"eV_against_the_top_on_the_structures_mesh": -0.16, "parting_Si6–H8_Å": 2.91, "bonded": "O to 1 Hf; Si to 2 Hf; H to 2 Hf"}}, "at_the_top": {"bonds_to_the_slab_Å": {"O5–Hf(s)": [2.14], "Si6–Hf(s)": [2.71, 3.04], "H8–Hf(s)": [1.97]}, "own_bonds_Å": {"C1–H2": 1.1, "C1–H3": 1.1, "C1–H4": 1.1, "C1–O5": 1.44, "O5–Si6": 1.8, "Si6–H7": 1.51, "Si6–H9": 1.5}, "bader_charge_e": -0.82, "bader_charges_e": {"C1": 0.47, "H2": 0.03, "H3": 0.03, "H4": 0.04, "O5": -1.35, "Si6": 1.73, "H7": -0.66, "H8": -0.44, "H9": -0.66}, "work_function_eV": {"clean": 4.4, "with_it": 4.04}, "d_band_centre_of_the_bonded_atoms_when_clean_eV": 1.42, "largest_move_of_a_slab_atom_Å": 0.2, "wavenumbers_cm-1": "578i 27 75 98 114 183 199 251 386 454 500 565 727 830 907 1008 1131 1156 1358 1416 1435 1441 2024 2082 2936 3010 3031", "structure_Å": "C1 0.00 0.00 3.07; H2 0.96 -0.18 3.57; H3 -0.64 0.63 3.70; H4 -0.50 -0.95 2.86; O5 0.23 0.67 1.82; Si6 0.82 2.37 1.72; H7 -0.28 3.01 2.53; H8 1.78 3.98 0.85; H9 2.00 2.27 2.65; Hf(s) 0.31 0.12 -0.24; Hf(s) 0.99 3.30 -0.82"}}, "run_times": ["a search for a fragment's poses with the learned potential PET-MAD (57 atoms): 627 s on 16 vCPUs (AMD EPYC).", "a search for a step's saddles with the learned potential PET-MAD (57 atoms): 501 s on 16 vCPUs (Intel Xeon).", "rev-vdW-DF2 search for a saddle and its ends in our DFT code, with the learned potential PET-MAD choosing the steps, 2 runs (57 atoms): 451 to 631 s each on 16 vCPUs (Intel Xeon).", "rev-vdW-DF2 relaxation of a slab in our DFT code (48 atoms): 69 s on 16 vCPUs (Intel Xeon).", "rev-vdW-DF2 single point on a slab in our DFT code, with a search for lower electronic states, 3 runs (48 to 57 atoms): 25 to 798 s each on 16 vCPUs (Intel Xeon).", "r²SCAN+rVV10 single point on a slab in our DFT code, with a search for lower electronic states, 2 runs (48 to 57 atoms): 90 to 148 s each on 16 vCPUs (AMD EPYC).", "optB88-vdW single point on a slab in our DFT code, with a search for lower electronic states, 2 runs (48 to 57 atoms): 50 to 117 s each on 16 vCPUs (AMD EPYC, Intel Xeon).", "RPBE single point on a slab in our DFT code, with a search for lower electronic states, 2 runs (48 to 57 atoms): 24 to 36 s each on 16 vCPUs (AMD EPYC).", "searches for saddles and their ends with a learned potential, and not DFT (57 atoms): 27 s on one shared H100.", "rev-vdW-DF2 force constants of an adsorbate by finite differences in our DFT code, 2 runs (57 atoms): 189 to 543 s each on 16 vCPUs (AMD EPYC, Intel Xeon)."]}